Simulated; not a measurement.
{"formula": "C15H24N2O4", "space_group": "P1", "property": "effective masses", "method": {"name": "r²SCAN+rVV10 without spin–orbit coupling or phonons, as the bare bands' conductivity masses, averaged over each edge's carriers at 300 K", "program": "The DFT code and BoltzTraP2 26.3.1"}, "notes": ["A carrier's mass is the harmonic mean over directions.", "The distance to the next band is the least at one k-point, among the states within 0.1 eV of the edge.", "A density-of-states mass gives the effective density of states at 300 K, and can lie under the conductivity mass where a band isn't parabolic.", "Values are capped at 50 mₑ. A heavier mass is only rough, and the interpolation's noise can make it far too light.", "Coordinates of k are in the reciprocal axes of the conventional cell.", "The remaining notes are on the crystal's structure and ground state.", "In a crystal of molecules, the gap in r²SCAN+rVV10 was typically 35 to 45% narrower than by G₀W₀ in our tests."], "caution": "Some of these results are doubtful; see the notes after them.", "values": {"electron_mass_mₑ": 1.8, "electron_masses_by_direction_mₑ": {"at 8° from a": 0.96, "at 8° from the normal to the ac plane": 1.6, "normal to the ab plane": "over 50"}, "electron_density_of_states_mass_mₑ": 2.4, "effective_density_of_conduction_states_at_300_K_per_cm3": 9.2e+19, "conduction_bottom_at": "zone-boundary point k = (0, 0, 0.5)", "distance_to_the_next_conduction_band_eV": 0.81, "hole_mass_mₑ": 7.0, "hole_masses_by_direction_mₑ": {"at 3° from [110]": 3.7, "at 6° from [1−10]": 6.3, "normal to the ab plane": "over 50"}, "hole_density_of_states_mass_mₑ": 5.5, "effective_density_of_valence_states_at_300_K_per_cm3": 3.3e+20, "valence_top_at": "zone-boundary point k = (0.5, 0.5, 0)", "distance_to_the_next_valence_band_eV": 0.23}, "structure": {"cell": {"a": 5.097, "b": 5.411, "c": 13.987, "alpha": 86.77, "beta": 81.59, "gamma": 70.17}, "sites": [["C", "1a", 0, 0, 0], ["C", "1a", -0.0895, 0.517, 0.7204], ["C", "1a", -0.0625, 0.6435, 0.6213], ["C", "1a", 0.0676, 0.2953, 0.1187], ["C", "1a", 0.4405, 0.9683, 0.6366], ["C", "1a", 0.5417, 0.3941, 0.9417], ["C", "1a", 0.6327, 0.1486, 0.8987], ["C", "1a", 0.6781, 0.4419, 0.0141], ["C", "1a", 0.6597, 0.7404, 0.579], ["C", "1a", 0.7087, 0.8125, 0.4713], ["C", "1a", 0.7145, 0.0934, 0.4557], ["C", "1a", 0.863, 0.9511, 0.9281], ["C", "1a", 0.9105, 0.2452, 0.0436], ["C", "1a", 0.9305, 0.9824, 0.2429], ["C", "1a", 0.9467, 0.2594, 0.2235], ["H", "1a", 0.0109, 0.8098, 0.6255], ["H", "1a", 0.0701, 0.497, 0.112], ["H", "1a", 0.095, 0.501, 0.5716], ["H", "1a", 0.0821, 0.2697, 0.3572], ["H", "1a", 0.1807, 0.8475, 0.023], ["H", "1a", 0.1363, 0.5034, 0.2771], ["H", "1a", 0.1102, 0.4524, 0.7501], ["H", "1a", 0.2865, 0.1636, 0.1075], ["H", "1a", 0.3439, 0.1835, 0.2651], ["H", "1a", 0.2557, 1.0591, 0.6], ["H", "1a", 0.2878, 0.9023, 0.4458], ["H", "1a", 0.3645, 0.5489, 0.9178], ["H", "1a", 0.3692, 0.9039, 0.708], ["H", "1a", 0.493, 0.5814, 0.4262], ["H", "1a", 0.5249, 0.1123, 0.8425], ["H", "1a", 0.5269, 0.82, 0.3473], ["H", "1a", 0.5306, 0.1209, 0.6464], ["H", "1a", 0.6085, 0.6337, 0.0476], ["H", "1a", 0.5807, 0.5746, 0.5809], ["H", "1a", 0.7381, 0.4058, 0.2411], ["H", "1a", 0.7539, 0.6517, 0.7723], ["H", "1a", 0.8472, 0.3443, 0.7168], ["H", "1a", 0.9342, 0.7589, 0.8953], ["H", "1a", 0.9102, 0.6764, 0.4388], ["O", "1a", 0.1512, 0.8076, 0.2634], ["O", "1a", 0.4978, 0.2655, 0.4317], ["O", "1a", 0.7015, 0.9495, 0.2359], ["O", "1a", 0.9369, 0.1321, 0.4691], ["N", "1a", 0.1386, 0.3071, 0.2852], ["N", "1a", 0.4885, 0.7775, 0.4199]], "relaxed_in": "r²SCAN+rVV10", "starting_structure": "a measured one from the Crystallography Open Database"}, "ground_state": {"method": "r²SCAN+rVV10", "program": "dft", "energy_above_hull_meV_per_atom": 94, "magnetic_order": "none"}, "notes_on_the_results": {"notes": ["Electrons, whose edge lies at the zone-boundary point k = (0, 0, 0.5): 0.96 mₑ at 8° from a, 1.61 at 8° from the normal to the ac plane and 2100 normal to the ab plane, with a harmonic mean of 1.81. Their density-of-states mass, with all bands and valleys, is 2.38 mₑ. At the edge's own wavevector, the next band lies 1.05 eV higher. Among the states within 0.1 eV of the edge, that vertical distance falls to about 0.81 eV.", "Holes, whose edge lies at the zone-boundary point k = (0.5, 0.5, 0): 3.72 mₑ at 3° from [110], 6.35 at 6° from [1−10] and 460 normal to the ab plane, with a harmonic mean of 7.00. Their density-of-states mass, with all bands and valleys, is 5.53 mₑ. At the edge's own wavevector, the next band lies 0.28 eV lower. Among the states within 0.1 eV of the edge, that vertical distance falls to about 0.23 eV.", "The remaining notes are on the crystal's structure and ground state.", "The crystal's relaxation moved far from the starting structure.", "Its volume ends 7% smaller than in the measured structure from which it began. The calculation leaves out thermal and zero-point expansion."], "on_the_method": {"known_error": "We have no test on crystals of molecules or on bands as narrow as its holes', whose masses depend strongly on the functional, and whose real carriers often hop as small polarons."}}, "run_times": {"this_property": ["r²SCAN+rVV10 single point with band energies, 5 runs (45 atoms, 30 k-points): from 14 s (bands at 95 k-points) to 41 s (bands at 201 k-points) on 16 vCPUs, summing to 2.6 min.", "BoltzTraP2, band interpolation and Boltzmann transport (45 atoms, 6 bands, 548 irreducible k-points): 7 s on 4 vCPUs (AMD EPYC).", "Together these used 42 vCPU-minutes."]}}